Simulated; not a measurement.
{"material": "Zr₂Ni on H-terminated diamond(001)", "family": "contacts to diamond", "design": {"semiconductor": "diamond", "face": "(001)", "contact": "Zr2Ni", "termination": "H"}, "name": "Zr₂Ni on H-terminated diamond(001)", "semiconductor": "diamond", "semiconductor_face": "(001)", "contact": "Zr2Ni", "contact_structure": "relaxed from COD 1539772", "contact_space_group": "I4/mcm", "spin": "none, so any magnetic order is left out", "terminating_element": "H", "segregated_element": null, "method": "Periodic cells of alternating semiconductor and contact, each with two interfaces and its own orientation of the contact, which takes the strain. The learned potential PET-MAD chose each cell's endings and arrangement. Our DFT code then relaxed all but the semiconductor's middle in r²SCAN (PAW, 480 eV). A barrier joins r²SCAN's Fermi level to the bulk's HSE06 band edges through the electrostatic potential in that middle, with spin–orbit coupling in the valence edge. It and the interface energy are means of the cell's two interfaces. The interface energy is against the bulk semiconductor and the strained contact, whose strain energy is the learned potential's, at the chemical potentials given, which are in the middle of any range that is left free, and against the pure element for any added atoms. That with no reservoir has each cell at the potentials that favour it least, of those that the two crystals allow. A relaxation has settled once its forces are under 0.12 eV/Å and the next step promises under 0.03 eV, or once they are under 0.35 eV/Å and two steps have gained under 0.03 eV.", "check_against_measurements": {"summary": "This method failed its comparison with measurements on such contacts. Against published hole barriers of 38 contacts on bare or terminated diamond, it was 0.62 eV off (root mean square), and 0.31 eV too high on average. The difference between two contacts or terminations was 0.66 eV off, which ties with the 0.67 eV of predicting none. Compounds and interface energies are unchecked. That comparison came before terminated faces were made to keep their order, and a rerun of most of those cases was no better. The calculated gap is 5.30 eV, against a measured 5.47 (as quoted by Baumann and Nemanich, Journal of Applied Physics 83, 2072, 1998). So these values are this method's, and aren't known to be a real contact's.", "properties": {}}, "notes": ["every interface is clean and at 0 K; the search lets the outer 3 to 4 Å of each crystal mix, which for a reactive metal can take up most or all of the contact, as that may be only 11 Å thick", "the search is short and can miss the lowest arrangement, and the barriers have no image lowering or band bending", "the k-mesh is shifted to leave out the zone's centre, so states at a band's very edge aren't sampled; a negative barrier means that the Fermi level lies in the band, and its size is rough", "VASP supplied the band edges' small steps from the k-mesh to the true extrema, and the spin–orbit shift", "each face has one terminating atom for each of its outer atoms, and the search favoured arrangements that keep that layer on it under the contact"], "electron_barrier_eV": 3.92, "hole_barrier_eV": 1.37, "hse06_band_gap_eV": 5.3, "interface_energy_J_per_m2": 1.95, "interface_energy_with_no_reservoir_J_per_m2": 1.95, "values_are": "means over the cells", "cells_without_a_result": 0, "barrier_standard_error_eV": 0.11, "barrier_standard_error_is": "from these cells' scatter", "chemical_potentials_against_the_elements_eV": {"C": 0.0, "Zr": -0.23, "Ni": -0.47}, "cells": [{"contact_face": "(101)", "contact_strains_percent": [-1.5, -4.5], "area_angstrom2": 50.7, "formula": "C160H16Ni14Zr28", "electron_barrier_eV": 3.82, "hole_barrier_eV": 1.48, "interface_energy_J_per_m2": 1.88, "k_mesh": [6, 4, 1], "largest_force_eV_per_angstrom": 0.25, "relaxation_settled": true, "thickest_mixed_layer_angstrom": 0.0, "contact_atoms": 42, "contact_atoms_over_3.6_angstrom_from_the_semiconductors": 40, "structure_from_the_learned_potential": {"lattice_angstrom": [[-5.035, 0.0, 0.0], [-2.518, -10.071, 0.0], [-2.561, -1.457, 36.356]], "species": ["Zr", "Zr", "Ni", "Ni", "Zr", "Zr", "Zr", "Zr", "Ni", "Ni", "Zr", "Zr", "H", "H", "H", "H", "H", "H", "H", "H", "C", "C", "C", "C", "C", "C", "C", "C", "C", "C", "C", "C", "C", "C", "C", "C", "C", "C", "C", "C", "C", "C", "C", "C", "C", "C", "C", "C", "C", "C", "C", "C", "C", "C", "C", "C", "C", "C", "C", "C", "C", "C", "C", "C", "C", "C", "C", "C", "C", "C", "C", "C", "C", "C", "C", "C", "C", "C", "C", "C", "C", "C", "C", "C", "C", "C", "C", "C", "C", "C", "C", "C", "C", "C", "C", "C", "C", "C", "C", "C", "C", "C", "C", "C", "C", "C", "C", "C", "C", "C", "C", "C", "C", "C", "C", "C", "C", "C", "C", "C", "C", "C", "C", "C", "C", "C", "C", "C", "C", "C", "C", "C", "C", "C", "C", "C", "C", "C", "C", "C", "C", "C", "C", "C", "C", "C", "C", "C", "C", "C", "C", "C", "C", "C", "C", "C", "C", "C", "C", "C", "C", "C", "C", "C", "C", "C", "C", "C", "C", "C", "C", "C", "C", "C", "C", "C", "C", "C", "C", "C", "H", "H", "H", "H", "H", "H", "H", "H", "Zr", "Zr", "Ni", "Ni", "Zr", "Zr", "Zr", "Zr", "Ni", "Ni", "Zr", "Zr", "Zr", "Zr", "Ni", "Ni", "Zr", "Zr", "Zr", "Zr", "Ni", "Ni", "Zr", "Zr", "Zr", "Zr", "Ni", "Ni", "Zr", "Zr"], "cartesian_positions_angstrom": [[-3.643, -9.376, -13.833], [-2.379, -4.34, -13.829], [-6.124, -8.648, -13.476], [-4.861, -3.611, -13.469], [-4.876, -6.322, -13.16], [-3.604, -1.287, -13.135], [-2.462, -6.987, -11.809], [-1.175, -1.955, -11.774], [-2.499, -9.661, -11.538], [-1.206, -4.65, -11.527], [-3.74, -3.929, -11.094], [-5.039, -8.969, -11.092], [-1.27, -2.552, -8.95], [-1.25, -4.995, -8.954], [-3.82, 0.013, -8.948], [-3.753, -7.561, -8.943], [-6.293, -7.547, -8.953], [-3.783, -2.47, -8.945], [-3.781, -5.094, -8.924], [-3.752, -10.085, -8.938], [-3.783, -4.587, -7.933], [-3.785, -2.962, -7.947], [-6.306, -9.614, -7.937], [-1.269, -2.971, -7.93], [-1.264, -4.581, -7.937], [-6.283, -7.997, -7.941], [-3.767, -8.008, -7.931], [-3.786, -9.627, -7.934], [-5.047, -2.606, -7.132], [-2.526, -2.608, -7.135], [-2.521, -4.938, -7.128], [-5.044, -4.942, -7.13], [-2.506, -7.647, -7.128], [-2.526, -9.975, -7.126], [-5.027, -7.647, -7.131], [-5.047, -9.979, -7.134], [-2.516, -6.293, -6.318], [-5.033, -6.295, -6.315], [-2.533, -1.259, -6.316], [-5.043, -1.253, -6.313], [-5.035, -3.772, -6.146], [-2.527, -3.773, -6.142], [-5.028, -8.815, -6.144], [-2.517, -8.811, -6.141], [-6.293, -6.292, -5.388], [-1.271, -1.261, -5.391], [-3.774, -6.289, -5.389], [-3.787, -1.252, -5.383], [-1.262, -3.772, -5.298], [-3.784, -3.771, -5.288], [-3.774, -8.808, -5.288], [-6.29, -8.807, -5.298], [-1.258, -2.508, -4.449], [-6.297, -5.04, -4.45], [-3.774, -5.041, -4.446], [-3.778, 0.0, -4.449], [-6.294, -7.543, -4.45], [-1.258, -0.009, -4.45], [-3.775, -7.539, -4.45], [-3.777, -2.501, -4.447], [-5.036, -10.071, -3.561], [-5.036, -7.553, -3.561], [-5.036, -5.036, -3.561], [-2.518, -10.071, -3.561], [-2.518, -7.553, -3.561], [-2.518, -5.036, -3.561], [-2.518, -2.518, -3.561], [-5.036, -2.518, -3.561], [-5.036, -8.812, -2.67], [-5.036, -6.294, -2.67], [-5.036, -3.777, -2.67], [-2.518, -8.812, -2.67], [-2.518, -6.294, -2.67], [-2.518, -3.777, -2.67], [-2.518, -1.259, -2.67], [-5.036, -1.259, -2.67], [-1.259, -1.259, -1.78], [-3.777, -8.812, -1.78], [-3.777, -6.294, -1.78], [-3.777, -1.259, -1.78], [-6.294, -8.812, -1.78], [-6.294, -6.294, -1.78], [-1.259, -3.777, -1.78], [-3.777, -3.777, -1.78], [-3.777, -10.071, -0.89], [-3.777, -7.553, -0.89], [-3.777, -5.036, -0.89], [-3.777, 0.0, -0.89], [-6.294, -7.553, -0.89], [-6.294, -5.036, -0.89], [-1.259, -2.518, -0.89], [-3.777, -2.518, -0.89], [-5.036, -2.518, 0.0], [-2.518, -10.071, 0.0], [-2.518, -7.553, 0.0], [-2.518, -2.518, 0.0], [-5.036, -10.071, 0.0], [-5.036, -7.553, 0.0], [-5.036, -5.036, 0.0], [-2.518, -5.036, 0.0], [-5.036, -1.259, 0.89], [-2.518, -8.812, 0.89], [-2.518, -6.294, 0.89], [-2.518, -1.259, 0.89], [-5.036, -8.812, 0.89], [-5.036, -6.294, 0.89], [-5.036, -3.777, 0.89], [-2.518, -3.777, 0.89], [-3.777, -3.777, 1.78], [-3.777, -1.259, 1.78], [-6.294, -8.812, 1.78], [-1.259, -3.777, 1.78], [-1.259, -1.259, 1.78], [-3.777, -8.812, 1.78], [-3.777, -6.294, 1.78], [-6.294, -6.294, 1.78], [-3.777, -2.518, 2.67], [-6.294, -10.071, 2.67], [-6.294, -7.553, 2.67], [-1.259, -2.518, 2.67], [-3.777, -10.071, 2.67], [-3.777, -7.553, 2.67], [-3.777, -5.036, 2.67], [-1.259, -5.036, 2.67], [-2.518, -5.036, 3.561], [-2.518, -2.518, 3.561], [-5.036, -10.071, 3.561], [-5.036, -5.036, 3.561], [-5.036, -2.518, 3.561], [-2.518, -10.071, 3.561], [-2.518, -7.553, 3.561], [-5.036, -7.553, 3.561], [-5.035, -3.79, 4.45], [-2.515, -3.79, 4.448], [-5.037, -1.245, 4.448], [-2.52, -1.245, 4.448], [-2.515, -6.281, 4.448], [-5.038, -8.826, 4.45], [-2.516, -8.826, 4.448], [-5.034, -6.282, 4.447], [-3.774, -3.788, 5.336], [-3.775, -6.281, 5.337], [-3.777, -8.825, 5.336], [-1.258, -3.79, 5.34], [-3.779, -1.248, 5.336], [-1.26, -1.251, 5.334], [-6.292, -6.282, 5.338], [-6.296, -8.825, 5.343], [-3.778, -2.518, 6.177], [-1.26, -2.518, 6.179], [-3.779, -7.553, 6.176], [-6.296, -7.552, 6.183], [-3.774, -5.034, 6.277], [-3.781, -10.076, 6.273], [-6.295, -10.074, 6.279], [-6.288, -5.038, 6.279], [-2.52, -2.518, 7.028], [-5.035, -2.521, 7.028], [-5.034, -7.551, 7.03], [-2.524, -7.551, 7.029], [-2.513, -5.036, 7.2], [-5.036, -10.073, 7.206], [-5.04, 0.001, 7.201], [-5.031, -5.034, 7.205], [-2.523, -6.384, 8.014], [-2.524, -3.688, 8.013], [-5.042, -3.685, 8.019], [-5.047, -6.383, 8.017], [-5.043, -1.35, 8.015], [-2.517, -8.72, 8.015], [-2.518, -1.352, 8.02], [-5.036, -8.72, 8.016], [-1.268, -3.328, 8.822], [-3.78, -1.705, 8.821], [-3.78, -3.321, 8.819], [-3.777, -8.36, 8.822], [-6.303, -6.744, 8.822], [-1.262, -1.712, 8.828], [-3.784, -6.742, 8.816], [-6.295, -8.359, 8.818], [-3.775, -8.861, 9.813], [-3.77, -6.225, 9.804], [-1.266, -3.799, 9.821], [-3.784, -3.79, 9.82], [-3.794, -1.228, 9.824], [-1.246, -1.25, 9.835], [-6.314, -6.305, 9.826], [-6.293, -8.796, 9.833], [-2.608, -2.404, 11.96], [-3.839, -7.444, 11.956], [-1.311, -0.142, 12.36], [-2.572, -5.161, 12.409], [-6.337, -9.527, 12.646], [-5.087, -4.498, 12.677], [-5.121, -1.911, 14.001], [-6.37, -6.953, 14.005], [-2.627, -1.222, 14.333], [-3.881, -6.258, 14.358], [-3.816, -8.928, 14.656], [-2.563, -3.882, 14.676], [-6.354, -9.568, 16.132], [-5.099, -4.531, 16.14], [-3.798, -2.191, 16.486], [-5.053, -7.233, 16.486], [-1.274, -1.47, 16.84], [-2.531, -6.507, 16.845], [-3.784, -8.9, 18.253], [-2.526, -3.862, 18.258], [-5.03, -3.135, 18.615], [-6.29, -8.174, 18.61], [-3.725, -0.79, 18.946], [-4.985, -5.824, 18.949], [-1.222, -1.44, 20.4], [-2.482, -6.471, 20.394], [-1.179, -4.125, 20.725], [-2.443, -9.164, 20.714], [-3.694, -3.405, 21.105], [-4.96, -8.437, 21.097]]}, "structure_relaxed_in_r2scan": {"lattice_angstrom": [[-5.035, 0.0, 0.0], [-2.518, -10.071, 0.0], [-2.596, -1.432, 36.95]], "species": ["Zr", "Zr", "Ni", "Ni", "Zr", "Zr", "Zr", "Zr", "Ni", "Ni", "Zr", "Zr", "H", "H", "H", "H", "H", "H", "H", "H", "C", "C", "C", "C", "C", "C", "C", "C", "C", "C", "C", "C", "C", "C", "C", "C", "C", "C", "C", "C", "C", "C", "C", "C", "C", "C", "C", "C", "C", "C", "C", "C", "C", "C", "C", "C", "C", "C", "C", "C", "C", "C", "C", "C", "C", "C", "C", "C", "C", "C", "C", "C", "C", "C", "C", "C", "C", "C", "C", "C", "C", "C", "C", "C", "C", "C", "C", "C", "C", "C", "C", "C", "C", "C", "C", "C", "C", "C", "C", "C", "C", "C", "C", "C", "C", "C", "C", "C", "C", "C", "C", "C", "C", "C", "C", "C", "C", "C", "C", "C", "C", "C", "C", "C", "C", "C", "C", "C", "C", "C", "C", "C", "C", "C", "C", "C", "C", "C", "C", "C", "C", "C", "C", "C", "C", "C", "C", "C", "C", "C", "C", "C", "C", "C", "C", "C", "C", "C", "C", "C", "C", "C", "C", "C", "C", "C", "C", "C", "C", "C", "C", "C", "C", "C", "C", "C", "C", "C", "C", "C", "H", "H", "H", "H", "H", "H", "H", "H", "Zr", "Zr", "Ni", "Ni", "Zr", "Zr", "Zr", "Zr", "Ni", "Ni", "Zr", "Zr", "Zr", "Zr", "Ni", "Ni", "Zr", "Zr", "Zr", "Zr", "Ni", "Ni", "Zr", "Zr", "Zr", "Zr", "Ni", "Ni", "Zr", "Zr"], "cartesian_positions_angstrom": [[-3.652, -9.395, -14.212], [-2.394, -4.36, -14.208], [-6.134, -8.644, -13.855], [-4.877, -3.605, -13.849], [-4.858, -6.329, -13.559], [-3.598, -1.297, -13.562], [-2.428, -6.982, -12.163], [-1.168, -1.953, -12.155], [-2.478, -9.645, -11.887], [-1.221, -4.602, -11.868], [-3.811, -3.993, -11.461], [-5.073, -9.024, -11.472], [-1.259, -2.547, -8.955], [-1.264, -4.997, -8.951], [-3.796, 0.012, -8.958], [-3.771, -7.574, -8.951], [-6.297, -7.573, -8.944], [-3.781, -2.512, -8.949], [-3.777, -5.049, -8.943], [-3.759, -10.056, -8.95], [-3.781, -4.59, -7.939], [-3.777, -2.966, -7.945], [-6.296, -9.627, -7.947], [-1.261, -2.963, -7.94], [-1.261, -4.584, -7.936], [-6.292, -8.007, -7.934], [-3.774, -8.004, -7.94], [-3.778, -9.625, -7.939], [-5.036, -2.608, -7.134], [-2.52, -2.608, -7.132], [-2.52, -4.946, -7.13], [-5.039, -4.943, -7.128], [-2.517, -7.644, -7.128], [-2.517, -9.981, -7.132], [-5.032, -7.644, -7.13], [-5.039, -9.981, -7.133], [-2.521, -6.295, -6.319], [-5.035, -6.294, -6.321], [-2.519, -1.259, -6.321], [-5.036, -1.259, -6.323], [-5.036, -3.774, -6.139], [-2.521, -3.776, -6.14], [-5.034, -8.814, -6.14], [-2.516, -8.814, -6.14], [-6.294, -6.294, -5.393], [-1.26, -1.26, -5.394], [-3.779, -6.295, -5.39], [-3.778, -1.259, -5.394], [-1.261, -3.778, -5.292], [-3.778, -3.775, -5.29], [-3.775, -8.813, -5.292], [-6.293, -8.812, -5.292], [-1.259, -2.51, -4.45], [-6.295, -5.046, -4.449], [-3.776, -5.044, -4.448], [-3.776, -0.009, -4.449], [-6.295, -7.544, -4.449], [-1.259, -0.011, -4.449], [-3.776, -7.545, -4.449], [-3.776, -2.506, -4.448], [-5.036, -10.071, -3.561], [-5.036, -7.553, -3.561], [-5.036, -5.036, -3.561], [-2.518, -10.071, -3.561], [-2.518, -7.553, -3.561], [-2.518, -5.036, -3.561], [-2.518, -2.518, -3.561], [-5.036, -2.518, -3.561], [-5.036, -8.812, -2.67], [-5.036, -6.294, -2.67], [-5.036, -3.777, -2.67], [-2.518, -8.812, -2.67], [-2.518, -6.294, -2.67], [-2.518, -3.777, -2.67], [-2.518, -1.259, -2.67], [-5.036, -1.259, -2.67], [-1.259, -1.259, -1.78], [-3.777, -8.812, -1.78], [-3.777, -6.294, -1.78], [-3.777, -1.259, -1.78], [-6.294, -8.812, -1.78], [-6.294, -6.294, -1.78], [-1.259, -3.777, -1.78], [-3.777, -3.777, -1.78], [-3.777, -10.071, -0.89], [-3.777, -7.553, -0.89], [-3.777, -5.036, -0.89], [-3.777, 0.0, -0.89], [-6.294, -7.553, -0.89], [-6.294, -5.036, -0.89], [-1.259, -2.518, -0.89], [-3.777, -2.518, -0.89], [-5.036, -2.518, 0.0], [-2.518, -10.071, 0.0], [-2.518, -7.553, 0.0], [-2.518, -2.518, 0.0], [-5.036, -10.071, 0.0], [-5.036, -7.553, 0.0], [-5.036, -5.036, 0.0], [-2.518, -5.036, 0.0], [-5.036, -1.259, 0.89], [-2.518, -8.812, 0.89], [-2.518, -6.294, 0.89], [-2.518, -1.259, 0.89], [-5.036, -8.812, 0.89], [-5.036, -6.294, 0.89], [-5.036, -3.777, 0.89], [-2.518, -3.777, 0.89], [-3.777, -3.777, 1.78], [-3.777, -1.259, 1.78], [-6.294, -8.812, 1.78], [-1.259, -3.777, 1.78], [-1.259, -1.259, 1.78], [-3.777, -8.812, 1.78], [-3.777, -6.294, 1.78], [-6.294, -6.294, 1.78], [-3.777, -2.518, 2.67], [-6.294, -10.071, 2.67], [-6.294, -7.553, 2.67], [-1.259, -2.518, 2.67], [-3.777, -10.071, 2.67], [-3.777, -7.553, 2.67], [-3.777, -5.036, 2.67], [-1.259, -5.036, 2.67], [-2.518, -5.036, 3.561], [-2.518, -2.518, 3.561], [-5.036, -10.071, 3.561], [-5.036, -5.036, 3.561], [-5.036, -2.518, 3.561], [-2.518, -10.071, 3.561], [-2.518, -7.553, 3.561], [-5.036, -7.553, 3.561], [-5.035, -3.79, 4.45], [-2.519, -3.791, 4.45], [-5.035, -1.245, 4.45], [-2.516, -1.244, 4.45], [-2.517, -6.28, 4.45], [-5.035, -8.826, 4.451], [-2.515, -8.826, 4.45], [-5.037, -6.281, 4.45], [-3.777, -3.788, 5.34], [-3.777, -6.28, 5.338], [-3.775, -8.824, 5.338], [-1.259, -3.791, 5.338], [-3.776, -1.245, 5.338], [-1.258, -1.248, 5.34], [-6.294, -6.281, 5.34], [-6.293, -8.826, 5.341], [-3.776, -2.516, 6.177], [-1.258, -2.52, 6.178], [-3.776, -7.552, 6.177], [-6.294, -7.553, 6.178], [-3.776, -5.035, 6.283], [-3.775, -10.071, 6.283], [-6.295, -10.072, 6.286], [-6.292, -5.035, 6.286], [-2.517, -2.518, 7.027], [-5.034, -2.517, 7.028], [-5.034, -7.554, 7.027], [-2.518, -7.553, 7.028], [-2.517, -5.036, 7.21], [-5.033, -10.068, 7.211], [-5.036, 0.001, 7.213], [-5.032, -5.036, 7.212], [-2.518, -6.385, 8.019], [-2.515, -3.688, 8.018], [-5.036, -3.687, 8.02], [-5.037, -6.386, 8.02], [-5.038, -1.348, 8.021], [-2.516, -8.721, 8.021], [-2.517, -1.347, 8.018], [-5.035, -8.721, 8.021], [-1.259, -3.33, 8.83], [-3.775, -1.703, 8.829], [-3.775, -3.326, 8.825], [-3.776, -8.361, 8.828], [-6.295, -6.744, 8.829], [-1.263, -1.708, 8.83], [-3.777, -6.739, 8.831], [-6.293, -8.366, 8.832], [-3.776, -8.825, 9.829], [-3.771, -6.27, 9.833], [-1.263, -3.774, 9.837], [-3.772, -3.775, 9.831], [-3.783, -1.26, 9.837], [-1.254, -1.263, 9.836], [-6.302, -6.32, 9.84], [-6.292, -8.794, 9.845], [-2.559, -2.394, 12.211], [-3.811, -7.432, 12.209], [-1.356, -0.133, 12.604], [-2.618, -5.172, 12.604], [-6.374, -9.56, 12.89], [-5.116, -4.528, 12.89], [-5.114, -1.948, 14.26], [-6.372, -6.983, 14.262], [-2.625, -1.23, 14.575], [-3.885, -6.264, 14.578], [-3.833, -8.937, 14.918], [-2.575, -3.901, 14.915], [-6.369, -9.63, 16.361], [-5.11, -4.594, 16.363], [-3.792, -2.237, 16.721], [-5.051, -7.273, 16.722], [-1.277, -1.506, 17.073], [-2.536, -6.542, 17.074], [-3.788, -8.928, 18.468], [-2.529, -3.892, 18.467], [-5.031, -3.171, 18.832], [-6.289, -8.206, 18.834], [-3.731, -0.808, 19.184], [-4.99, -5.843, 19.185], [-1.243, -1.466, 20.601], [-2.502, -6.501, 20.602], [-1.191, -4.159, 20.931], [-2.449, -9.193, 20.93], [-3.696, -3.423, 21.315], [-4.955, -8.455, 21.317]]}}, {"contact_face": "(310)", "contact_strains_percent": [-1.6, -4.0], "area_angstrom2": 50.7, "formula": "C160H16Ni12Zr24", "electron_barrier_eV": 4.03, "hole_barrier_eV": 1.27, "interface_energy_J_per_m2": 2.01, "k_mesh": [6, 4, 1], "largest_force_eV_per_angstrom": 0.31, "relaxation_settled": true, "thickest_mixed_layer_angstrom": 0.0, "contact_atoms": 36, "contact_atoms_over_3.6_angstrom_from_the_semiconductors": 36, "structure_from_the_learned_potential": {"lattice_angstrom": [[-5.035, 0.0, 0.0], [-2.518, -10.071, 0.0], [2.471, 1.843, 34.787]], "species": ["Zr", "Zr", "Ni", "Ni", "Zr", "Zr", "Zr", "Zr", "Ni", "Ni", "Zr", "Zr", "H", "H", "H", "H", "H", "H", "H", "H", "C", "C", "C", "C", "C", "C", "C", "C", "C", "C", "C", "C", "C", "C", "C", "C", "C", "C", "C", "C", "C", "C", "C", "C", "C", "C", "C", "C", "C", "C", "C", "C", "C", "C", "C", "C", "C", "C", "C", "C", "C", "C", "C", "C", "C", "C", "C", "C", "C", "C", "C", "C", "C", "C", "C", "C", "C", "C", "C", "C", "C", "C", "C", "C", "C", "C", "C", "C", "C", "C", "C", "C", "C", "C", "C", "C", "C", "C", "C", "C", "C", "C", "C", "C", "C", "C", "C", "C", "C", "C", "C", "C", "C", "C", "C", "C", "C", "C", "C", "C", "C", "C", "C", "C", "C", "C", "C", "C", "C", "C", "C", "C", "C", "C", "C", "C", "C", "C", "C", "C", "C", "C", "C", "C", "C", "C", "C", "C", "C", "C", "C", "C", "C", "C", "C", "C", "C", "C", "C", "C", "C", "C", "C", "C", "C", "C", "C", "C", "C", "C", "C", "C", "C", "C", "C", "C", "C", "C", "C", "C", "H", "H", "H", "H", "H", "H", "H", "H", "Zr", "Zr", "Ni", "Ni", "Zr", "Zr", "Zr", "Zr", "Ni", "Ni", "Zr", "Zr", "Zr", "Zr", "Ni", "Ni", "Zr", "Zr", "Zr", "Zr", "Ni", "Ni", "Zr", "Zr"], "cartesian_positions_angstrom": [[-0.934, -1.914, -14.003], [-5.97, -5.214, -13.926], [-2.191, -7.632, -13.734], [-4.705, -7.631, -13.731], [-3.447, 0.056, -13.47], [-3.454, -3.313, -13.31], [-3.454, -5.909, -12.046], [-3.447, -9.279, -11.973], [-2.26, -1.505, -11.639], [-4.652, -1.51, -11.638], [-5.976, -7.433, -11.423], [-5.982, -3.753, -11.317], [-3.781, -5.018, -8.948], [-6.316, -7.553, -8.947], [-1.259, -2.498, -8.938], [-3.777, -2.527, -8.946], [-6.292, -10.058, -8.939], [-3.776, -10.07, -8.945], [-6.298, -5.054, -8.943], [-3.781, -7.578, -8.936], [-1.259, -2.968, -7.936], [-3.777, -4.58, -7.94], [-6.294, -9.625, -7.933], [-3.776, -2.966, -7.941], [-3.774, -9.625, -7.94], [-6.297, -8.009, -7.933], [-1.258, -4.583, -7.939], [-3.781, -8.012, -7.93], [-5.032, -9.978, -7.127], [-5.034, -4.945, -7.135], [-2.52, -2.61, -7.131], [-5.034, -2.608, -7.134], [-2.522, -7.651, -7.126], [-2.518, -9.976, -7.125], [-2.52, -4.942, -7.133], [-5.038, -7.649, -7.128], [-2.518, -1.26, -6.314], [-5.039, -6.296, -6.318], [-5.037, -1.258, -6.316], [-2.522, -6.296, -6.317], [-5.036, -3.776, -6.146], [-2.513, -8.814, -6.137], [-2.519, -3.776, -6.145], [-5.034, -8.815, -6.136], [-1.259, -1.258, -5.387], [-6.297, -6.296, -5.39], [-3.779, -1.26, -5.387], [-3.782, -6.295, -5.388], [-1.262, -3.775, -5.292], [-3.776, -3.777, -5.292], [-6.293, -8.813, -5.289], [-3.771, -8.811, -5.293], [-3.777, -5.045, -4.449], [-6.294, -5.046, -4.451], [-3.777, -2.509, -4.448], [-1.258, -2.506, -4.448], [-3.776, -0.01, -4.449], [-6.294, -7.543, -4.45], [-1.26, -0.008, -4.45], [-3.777, -7.546, -4.449], [-5.036, -10.071, -3.561], [-5.036, -7.553, -3.561], [-5.036, -5.036, -3.561], [-2.518, -10.071, -3.561], [-2.518, -7.553, -3.561], [-2.518, -5.036, -3.561], [-2.518, -2.518, -3.561], [-5.036, -2.518, -3.561], [-5.036, -8.812, -2.67], [-5.036, -6.294, -2.67], [-5.036, -3.777, -2.67], [-2.518, -8.812, -2.67], [-2.518, -6.294, -2.67], [-2.518, -3.777, -2.67], [-2.518, -1.259, -2.67], [-5.036, -1.259, -2.67], [-1.259, -1.259, -1.78], [-3.777, -8.812, -1.78], [-3.777, -6.294, -1.78], [-3.777, -1.259, -1.78], [-6.294, -8.812, -1.78], [-6.294, -6.294, -1.78], [-1.259, -3.777, -1.78], [-3.777, -3.777, -1.78], [-3.777, -10.071, -0.89], [-3.777, -7.553, -0.89], [-3.777, -5.036, -0.89], [-3.777, 0.0, -0.89], [-6.294, -7.553, -0.89], [-6.294, -5.036, -0.89], [-1.259, -2.518, -0.89], [-3.777, -2.518, -0.89], [-5.036, -2.518, 0.0], [-2.518, -10.071, 0.0], [-2.518, -7.553, 0.0], [-2.518, -2.518, 0.0], [-5.036, -10.071, 0.0], [-5.036, -7.553, 0.0], [-5.036, -5.036, 0.0], [-2.518, -5.036, 0.0], [-5.036, -1.259, 0.89], [-2.518, -8.812, 0.89], [-2.518, -6.294, 0.89], [-2.518, -1.259, 0.89], [-5.036, -8.812, 0.89], [-5.036, -6.294, 0.89], [-5.036, -3.777, 0.89], [-2.518, -3.777, 0.89], [-3.777, -3.777, 1.78], [-3.777, -1.259, 1.78], [-6.294, -8.812, 1.78], [-1.259, -3.777, 1.78], [-1.259, -1.259, 1.78], [-3.777, -8.812, 1.78], [-3.777, -6.294, 1.78], [-6.294, -6.294, 1.78], [-3.777, -2.518, 2.67], [-6.294, -10.071, 2.67], [-6.294, -7.553, 2.67], [-1.259, -2.518, 2.67], [-3.777, -10.071, 2.67], [-3.777, -7.553, 2.67], [-3.777, -5.036, 2.67], [-1.259, -5.036, 2.67], [-2.518, -5.036, 3.561], [-2.518, -2.518, 3.561], [-5.036, -10.071, 3.561], [-5.036, -5.036, 3.561], [-5.036, -2.518, 3.561], [-2.518, -10.071, 3.561], [-2.518, -7.553, 3.561], [-5.036, -7.553, 3.561], [-2.519, -3.79, 4.451], [-5.036, -6.281, 4.452], [-5.035, -8.826, 4.452], [-5.04, -3.79, 4.449], [-2.517, -1.246, 4.451], [-2.517, -6.281, 4.45], [-5.038, -1.245, 4.45], [-2.513, -8.826, 4.45], [-1.26, -3.791, 5.341], [-6.295, -6.279, 5.34], [-3.774, -8.824, 5.34], [-6.293, -8.824, 5.343], [-3.778, -1.249, 5.336], [-3.775, -6.282, 5.338], [-3.781, -3.792, 5.338], [-1.259, -1.246, 5.342], [-3.774, -7.553, 6.177], [-6.293, -7.55, 6.179], [-3.781, -2.52, 6.175], [-1.262, -2.52, 6.178], [-6.296, -10.075, 6.276], [-1.264, -5.035, 6.284], [-1.26, -0.0, 6.282], [-3.782, -5.035, 6.28], [-5.032, -7.554, 7.026], [-2.518, -7.553, 7.026], [-5.038, -2.516, 7.025], [-2.522, -2.517, 7.026], [-5.038, -10.07, 7.203], [-5.038, -5.036, 7.207], [-0.0, -0.002, 7.204], [-2.526, -5.038, 7.208], [-5.038, -6.389, 8.017], [-2.526, -3.683, 8.015], [-5.04, -1.354, 8.013], [-2.516, -6.39, 8.018], [-2.518, -8.719, 8.014], [-2.52, -1.35, 8.012], [-5.033, -8.719, 8.013], [-5.042, -3.682, 8.012], [-3.785, -3.316, 8.81], [-1.263, -1.708, 8.818], [-3.776, -6.749, 8.821], [-3.776, -8.363, 8.821], [-1.265, -3.321, 8.812], [-6.294, -6.753, 8.82], [-6.292, -8.366, 8.82], [-3.78, -1.704, 8.818], [-3.781, -8.838, 9.82], [-1.267, -1.263, 9.822], [-3.807, -3.764, 9.828], [-1.264, -3.755, 9.818], [-3.782, -6.277, 9.824], [-6.297, -6.323, 9.832], [-6.293, -8.803, 9.825], [-3.783, -1.268, 9.822], [-3.512, -7.695, 12.247], [-3.51, -4.042, 12.356], [-4.835, -9.949, 12.575], [-7.226, -9.947, 12.578], [-0.983, -2.181, 12.897], [-6.022, -5.558, 12.973], [-6.02, -8.148, 14.245], [-3.5, -1.451, 14.397], [-2.234, -3.827, 14.659], [-4.759, -3.828, 14.66], [-3.499, -6.246, 14.862], [-3.503, -9.547, 14.934], [-0.98, -2.084, 16.41], [-6.017, -5.527, 16.477], [-2.257, -7.847, 16.778], [-4.736, -7.844, 16.78], [-3.498, -0.095, 17.077], [-3.498, -3.475, 17.138], [-3.497, -6.145, 18.577], [-3.498, -9.53, 18.642], [-2.256, -1.776, 18.938], [-4.736, -1.775, 18.941], [-0.98, -4.095, 19.241], [-6.014, -7.538, 19.308]]}, "structure_relaxed_in_r2scan": {"lattice_angstrom": [[-5.035, 0.0, 0.0], [-2.518, -10.071, 0.0], [2.503, 1.873, 34.926]], "species": ["Zr", "Zr", "Ni", "Ni", "Zr", "Zr", "Zr", "Zr", "Ni", "Ni", "Zr", "Zr", "H", "H", "H", "H", "H", "H", "H", "H", "C", "C", "C", "C", "C", "C", "C", "C", "C", "C", "C", "C", "C", "C", "C", "C", "C", "C", "C", "C", "C", "C", "C", "C", "C", "C", "C", "C", "C", "C", "C", "C", "C", "C", "C", "C", "C", "C", "C", "C", "C", "C", "C", "C", "C", "C", "C", "C", "C", "C", "C", "C", "C", "C", "C", "C", "C", "C", "C", "C", "C", "C", "C", "C", "C", "C", "C", "C", "C", "C", "C", "C", "C", "C", "C", "C", "C", "C", "C", "C", "C", "C", "C", "C", "C", "C", "C", "C", "C", "C", "C", "C", "C", "C", "C", "C", "C", "C", "C", "C", "C", "C", "C", "C", "C", "C", "C", "C", "C", "C", "C", "C", "C", "C", "C", "C", "C", "C", "C", "C", "C", "C", "C", "C", "C", "C", "C", "C", "C", "C", "C", "C", "C", "C", "C", "C", "C", "C", "C", "C", "C", "C", "C", "C", "C", "C", "C", "C", "C", "C", "C", "C", "C", "C", "C", "C", "C", "C", "C", "C", "H", "H", "H", "H", "H", "H", "H", "H", "Zr", "Zr", "Ni", "Ni", "Zr", "Zr", "Zr", "Zr", "Ni", "Ni", "Zr", "Zr", "Zr", "Zr", "Ni", "Ni", "Zr", "Zr", "Zr", "Zr", "Ni", "Ni", "Zr", "Zr"], "cartesian_positions_angstrom": [[-0.946, -1.991, -14.217], [-5.985, -5.246, -14.037], [-2.209, -7.7, -13.841], [-4.717, -7.7, -13.851], [-3.458, -0.052, -13.621], [-3.462, -3.371, -13.481], [-3.469, -5.934, -12.124], [-3.461, -9.318, -12.162], [-2.282, -1.536, -11.778], [-4.645, -1.539, -11.786], [-5.978, -7.371, -11.613], [-5.983, -3.737, -11.508], [-3.783, -5.004, -8.96], [-6.309, -7.553, -8.933], [-1.262, -2.515, -8.944], [-3.781, -2.544, -8.956], [-6.291, -10.04, -8.956], [-3.777, -10.038, -8.955], [-6.303, -5.043, -8.946], [-3.778, -7.573, -8.954], [-1.261, -2.97, -7.942], [-3.773, -4.586, -7.944], [-6.295, -9.623, -7.946], [-3.78, -2.966, -7.945], [-3.776, -9.613, -7.944], [-6.292, -8.005, -7.927], [-1.257, -4.586, -7.941], [-3.776, -7.998, -7.943], [-5.034, -9.975, -7.133], [-5.03, -4.947, -7.134], [-2.518, -2.602, -7.135], [-5.039, -2.604, -7.136], [-2.519, -7.642, -7.129], [-2.516, -9.977, -7.134], [-2.515, -4.946, -7.134], [-5.032, -7.643, -7.128], [-2.52, -1.253, -6.324], [-5.035, -6.292, -6.32], [-5.036, -1.254, -6.323], [-2.517, -6.294, -6.32], [-5.034, -3.775, -6.147], [-2.519, -8.813, -6.138], [-2.518, -3.773, -6.146], [-5.037, -8.813, -6.137], [-1.26, -1.254, -5.398], [-6.293, -6.297, -5.395], [-3.778, -1.25, -5.396], [-3.775, -6.295, -5.392], [-1.257, -3.778, -5.298], [-3.778, -3.772, -5.298], [-6.296, -8.811, -5.294], [-3.779, -8.812, -5.291], [-3.776, -5.04, -4.455], [-6.295, -5.046, -4.453], [-3.776, -2.504, -4.454], [-1.258, -2.507, -4.456], [-3.776, -0.005, -4.448], [-6.295, -7.545, -4.45], [-1.259, -0.008, -4.45], [-3.776, -7.546, -4.45], [-5.036, -10.071, -3.561], [-5.036, -7.553, -3.561], [-5.036, -5.036, -3.561], [-2.518, -10.071, -3.561], [-2.518, -7.553, -3.561], [-2.518, -5.036, -3.561], [-2.518, -2.518, -3.561], [-5.036, -2.518, -3.561], [-5.036, -8.812, -2.67], [-5.036, -6.294, -2.67], [-5.036, -3.777, -2.67], [-2.518, -8.812, -2.67], [-2.518, -6.294, -2.67], [-2.518, -3.777, -2.67], [-2.518, -1.259, -2.67], [-5.036, -1.259, -2.67], [-1.259, -1.259, -1.78], [-3.777, -8.812, -1.78], [-3.777, -6.294, -1.78], [-3.777, -1.259, -1.78], [-6.294, -8.812, -1.78], [-6.294, -6.294, -1.78], [-1.259, -3.777, -1.78], [-3.777, -3.777, -1.78], [-3.777, -10.071, -0.89], [-3.777, -7.553, -0.89], [-3.777, -5.036, -0.89], [-3.777, 0.0, -0.89], [-6.294, -7.553, -0.89], [-6.294, -5.036, -0.89], [-1.259, -2.518, -0.89], [-3.777, -2.518, -0.89], [-5.036, -2.518, 0.0], [-2.518, -10.071, 0.0], [-2.518, -7.553, 0.0], [-2.518, -2.518, 0.0], [-5.036, -10.071, 0.0], [-5.036, -7.553, 0.0], [-5.036, -5.036, 0.0], [-2.518, -5.036, 0.0], [-5.036, -1.259, 0.89], [-2.518, -8.812, 0.89], [-2.518, -6.294, 0.89], [-2.518, -1.259, 0.89], [-5.036, -8.812, 0.89], [-5.036, -6.294, 0.89], [-5.036, -3.777, 0.89], [-2.518, -3.777, 0.89], [-3.777, -3.777, 1.78], [-3.777, -1.259, 1.78], [-6.294, -8.812, 1.78], [-1.259, -3.777, 1.78], [-1.259, -1.259, 1.78], [-3.777, -8.812, 1.78], [-3.777, -6.294, 1.78], [-6.294, -6.294, 1.78], [-3.777, -2.518, 2.67], [-6.294, -10.071, 2.67], [-6.294, -7.553, 2.67], [-1.259, -2.518, 2.67], [-3.777, -10.071, 2.67], [-3.777, -7.553, 2.67], [-3.777, -5.036, 2.67], [-1.259, -5.036, 2.67], [-2.518, -5.036, 3.561], [-2.518, -2.518, 3.561], [-5.036, -10.071, 3.561], [-5.036, -5.036, 3.561], [-5.036, -2.518, 3.561], [-2.518, -10.071, 3.561], [-2.518, -7.553, 3.561], [-5.036, -7.553, 3.561], [-2.52, -3.791, 4.448], [-5.033, -6.28, 4.45], [-5.032, -8.825, 4.45], [-5.037, -3.791, 4.449], [-2.518, -1.246, 4.449], [-2.516, -6.28, 4.451], [-5.037, -1.245, 4.45], [-2.516, -8.826, 4.45], [-1.261, -3.786, 5.337], [-6.291, -6.282, 5.341], [-3.774, -8.826, 5.34], [-6.292, -8.826, 5.338], [-3.777, -1.246, 5.336], [-3.776, -6.281, 5.34], [-3.778, -3.79, 5.338], [-1.261, -1.248, 5.338], [-3.774, -7.553, 6.179], [-6.293, -7.556, 6.18], [-3.78, -2.517, 6.179], [-1.262, -2.517, 6.18], [-6.295, -10.072, 6.284], [-1.255, -5.033, 6.284], [-1.262, -0.002, 6.285], [-3.773, -5.037, 6.285], [-5.033, -7.55, 7.03], [-2.516, -7.555, 7.031], [-5.038, -2.515, 7.032], [-2.522, -2.512, 7.03], [-5.039, -10.077, 7.216], [-5.032, -5.035, 7.215], [-0.002, -0.007, 7.211], [-2.515, -5.032, 7.213], [-5.03, -6.382, 8.026], [-2.518, -3.683, 8.022], [-5.04, -1.349, 8.026], [-2.512, -6.384, 8.021], [-2.517, -8.729, 8.02], [-2.526, -1.351, 8.028], [-5.036, -8.726, 8.017], [-5.04, -3.686, 8.023], [-3.779, -3.318, 8.815], [-1.264, -1.708, 8.834], [-3.77, -6.74, 8.828], [-3.777, -8.368, 8.819], [-1.26, -3.326, 8.83], [-6.29, -6.739, 8.83], [-6.294, -8.366, 8.825], [-3.784, -1.706, 8.837], [-3.783, -8.826, 9.821], [-1.27, -1.285, 9.845], [-3.796, -3.764, 9.822], [-1.257, -3.747, 9.842], [-3.781, -6.294, 9.836], [-6.292, -6.327, 9.848], [-6.292, -8.787, 9.836], [-3.781, -1.288, 9.848], [-3.508, -7.741, 12.359], [-3.513, -4.109, 12.466], [-4.842, -9.941, 12.633], [-7.206, -9.941, 12.626], [-0.99, -2.16, 13.009], [-6.02, -5.547, 12.979], [-6.022, -8.11, 14.33], [-3.507, -1.358, 14.467], [-2.239, -3.78, 14.689], [-4.767, -3.781, 14.7], [-3.5, -6.236, 14.889], [-3.5, -9.491, 15.065], [-0.98, -2.03, 16.44], [-6.013, -5.454, 16.482], [-2.239, -7.785, 16.834], [-4.748, -7.778, 16.831], [-3.49, -0.067, 17.148], [-3.492, -3.466, 17.181], [-3.488, -6.143, 18.592], [-3.488, -9.543, 18.623], [-2.232, -1.831, 18.942], [-4.74, -1.825, 18.939], [-0.968, -4.155, 19.292], [-5.999, -7.578, 19.331]]}}], "run_times": ["structure search with the learned potential PET-MAD, 2 runs (212 to 218 atoms): 1,214 to 1,756 s each on 16 vCPUs (AMD EPYC).", "r²SCAN relaxation in our DFT code, 2 runs (212 to 218 atoms): 466 to 679 s each on 16 vCPUs (Intel Xeon).", "r²SCAN single point in our DFT code, 2 runs (212 to 218 atoms): 824 to 878 s each on 16 vCPUs (AMD EPYC, Intel Xeon)."]}